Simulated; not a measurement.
{"series": "The ions of RuCl(CO)ₙ, in the gas", "what_changes": "the number of CO ligands, n", "about": "These values are gathered from the members' own records, and the series may have further members that aren't given here. A pair of members is compared in the methods that have both. The methods disagree on it if two put it in opposite orders, each by more than any stated margin, and it's otherwise too close to tell if one is within that margin. Signs are counted likewise. A percentage is null where the mean size is within the margin. Agreement between methods doesn't show that they're right.", "quantities": [{"quantity": "the vertical ionisation energy, in eV", "methods_and_checks": ["Single points in PySCF, in a triple-zeta basis with diffuse functions (quadruple zeta for CCSD(T)), on ωB97X-D3(BJ) structures, with a shared spin–orbit shift and, unless the value is vertical, zero-point energy. A member may never have been made. The check that follows covers only the members that are marked as within it. On 24 measured vertical ionisation energies of transition metals' compounds (d⁰ and d¹⁰ halides and oxides, metallocenes and two carbonyls), ωB97M-V is off by a mean of 0.22 eV (2.3%), which passes the limit of 5% that was set beforehand, as do its trends."], "members": [{"member": "RuCl", "note": "The spin–orbit shift, which is only rough for a transition metal's ions, is 0.16 eV for this value.", "ωB97M-V": 8.41, "PBE0-D3(BJ)": 8.27, "r²SCAN-D4": 8.16, "B2GP-PLYP-D3(BJ)": 8.29, "CCSD(T)": 8.22}, {"member": "RuCl(CO)", "note": "The doublet of RuCl(CO) lies too close to its quartet to be sure of its spin.", "ωB97M-V": 9.38, "PBE0-D3(BJ)": 9.31, "r²SCAN-D4": 9.29, "B2GP-PLYP-D3(BJ)": 9.4, "CCSD(T)": 9.39}, {"member": "RuCl(CO)3", "ωB97M-V": 9.14, "PBE0-D3(BJ)": 9.14, "r²SCAN-D4": 9.14, "B2GP-PLYP-D3(BJ)": 9.35, "CCSD(T)": 9.16}, {"member": "RuCl(CO)4", "ωB97M-V": 7.86, "PBE0-D3(BJ)": 7.98, "r²SCAN-D4": 8.0, "B2GP-PLYP-D3(BJ)": 8.0}], "agreement": {"margin": 0.05, "all methods": {"on_each_member's_sign": {"agree": 4, "disagree": 0}, "on_each_pair's_order": {"agree": 5, "disagree": 0, "too_close_to_tell": 1}}, "PBE0-D3(BJ) against ωB97M-V": {"on_each_member's_sign": {"agree": 4, "disagree": 0}, "on_each_pair's_order": {"agree": 6, "disagree": 0}, "mean_difference": -0.0225, "mean_absolute_difference_as_percent_of_the_mean_size": 0.9, "mean_absolute_difference_in_changes_between_members_as_percent_of_their_mean_size": 16.1}, "r²SCAN-D4 against ωB97M-V": {"on_each_member's_sign": {"agree": 4, "disagree": 0}, "on_each_pair's_order": {"agree": 6, "disagree": 0}, "mean_difference": -0.05, "mean_absolute_difference_as_percent_of_the_mean_size": 1.4, "mean_absolute_difference_in_changes_between_members_as_percent_of_their_mean_size": 23.8}, "B2GP-PLYP-D3(BJ) against ωB97M-V": {"on_each_member's_sign": {"agree": 4, "disagree": 0}, "on_each_pair's_order": {"agree": 5, "disagree": 0, "too_close_to_tell": 1}, "mean_difference": 0.0625, "mean_absolute_difference_as_percent_of_the_mean_size": 1.4, "mean_absolute_difference_in_changes_between_members_as_percent_of_their_mean_size": 21.0}, "CCSD(T) against ωB97M-V": {"on_each_member's_sign": {"agree": 3, "disagree": 0}, "on_each_pair's_order": {"agree": 3, "disagree": 0}, "mean_difference": -0.0533, "mean_absolute_difference_as_percent_of_the_mean_size": 0.8, "mean_absolute_difference_in_changes_between_members_as_percent_of_their_mean_size": 21.6}}}, {"quantity": "the adiabatic ionisation energy, in eV", "methods_and_checks": ["Single points in PySCF, in a triple-zeta basis with diffuse functions (quadruple zeta for CCSD(T)), on ωB97X-D3(BJ) structures, with a shared spin–orbit shift and, unless the value is vertical, zero-point energy. A member may never have been made. Each ion has the lowest form that any start reached. Other isomers weren't searched for, and may lie lower. The check that follows covers only the members that are marked as within it. On 23 measured adiabatic ionisation energies of transition metals' compounds (small oxides, carbonyls, Cp compounds and three monofluorides), ωB97M-V is off by a mean of 0.22 eV (2.9%), which passes the limit of 5% that was set beforehand, as do its trends."], "members": [{"member": "RuCl", "note": "The spin–orbit shift, which is only rough for a transition metal's ions, is 0.16 eV for this value.", "ωB97M-V": 8.3, "PBE0-D3(BJ)": 8.15, "r²SCAN-D4": 8.05, "B2GP-PLYP-D3(BJ)": 8.18, "CCSD(T)": 8.12}, {"member": "RuCl(CO)", "note": "The doublet of RuCl(CO) lies too close to its quartet to be sure of its spin.", "ωB97M-V": 8.45, "PBE0-D3(BJ)": 8.55, "r²SCAN-D4": 8.51, "B2GP-PLYP-D3(BJ)": 8.6, "CCSD(T)": 8.63}, {"member": "RuCl(CO)3", "ωB97M-V": 8.06, "PBE0-D3(BJ)": 8.03, "r²SCAN-D4": 7.95, "B2GP-PLYP-D3(BJ)": 8.04, "CCSD(T)": 8.01}, {"member": "RuCl(CO)4", "ωB97M-V": 7.52, "PBE0-D3(BJ)": 7.65, "r²SCAN-D4": 7.75, "B2GP-PLYP-D3(BJ)": 7.67}], "agreement": {"margin": 0.05, "all methods": {"on_each_member's_sign": {"agree": 4, "disagree": 0}, "on_each_pair's_order": {"agree": 6, "disagree": 0}}, "PBE0-D3(BJ) against ωB97M-V": {"on_each_member's_sign": {"agree": 4, "disagree": 0}, "on_each_pair's_order": {"agree": 6, "disagree": 0}, "mean_difference": 0.0125, "mean_absolute_difference_as_percent_of_the_mean_size": 1.3, "mean_absolute_difference_in_changes_between_members_as_percent_of_their_mean_size": 32.0}, "r²SCAN-D4 against ωB97M-V": {"on_each_member's_sign": {"agree": 4, "disagree": 0}, "on_each_pair's_order": {"agree": 6, "disagree": 0}, "mean_difference": -0.0175, "mean_absolute_difference_as_percent_of_the_mean_size": 2.0, "mean_absolute_difference_in_changes_between_members_as_percent_of_their_mean_size": 53.1}, "B2GP-PLYP-D3(BJ) against ωB97M-V": {"on_each_member's_sign": {"agree": 4, "disagree": 0}, "on_each_pair's_order": {"agree": 6, "disagree": 0}, "mean_difference": 0.04, "mean_absolute_difference_as_percent_of_the_mean_size": 1.4, "mean_absolute_difference_in_changes_between_members_as_percent_of_their_mean_size": 32.3}, "CCSD(T) against ωB97M-V": {"on_each_member's_sign": {"agree": 3, "disagree": 0}, "on_each_pair's_order": {"agree": 3, "disagree": 0}, "mean_difference": -0.0167, "mean_absolute_difference_as_percent_of_the_mean_size": 1.7, "mean_absolute_difference_in_changes_between_members_as_percent_of_their_mean_size": 92.3}}}, {"quantity": "the adiabatic electron affinity, in eV", "methods_and_checks": ["Single points in PySCF, in a triple-zeta basis with diffuse functions (quadruple zeta for CCSD(T)), on ωB97X-D3(BJ) structures, with a shared spin–orbit shift and, unless the value is vertical, zero-point energy. A member may never have been made. Each ion has the lowest form that any start reached. Other isomers weren't searched for, and may lie lower. The check that follows covers only the members that are marked as within it. On 36 measured adiabatic electron affinities of transition metals' compounds (mostly oxides and carbonyls, with only two halides), ωB97M-V is off by a mean of 0.20 eV (9.8%), which passes the limit of 12% that was set beforehand, as do its trends."], "members": [{"member": "RuCl", "note": "The spin–orbit shift, which is only rough for a transition metal's ions, is 0.15 eV for this value.", "ωB97M-V": 1.24, "PBE0-D3(BJ)": 1.33, "r²SCAN-D4": 1.51, "B2GP-PLYP-D3(BJ)": 1.4, "CCSD(T)": 1.57}, {"member": "RuCl(CO)", "note": "The doublet of RuCl(CO) lies too close to its quartet to be sure of its spin.", "ωB97M-V": 2.43, "PBE0-D3(BJ)": 2.45, "r²SCAN-D4": 2.58, "B2GP-PLYP-D3(BJ)": 2.7, "CCSD(T)": 2.53}, {"member": "RuCl(CO)3", "note": "ωB97M-V is 0.38 eV from CCSD(T) for this value, so the main value is unsure.", "ωB97M-V": 2.56, "PBE0-D3(BJ)": 2.78, "r²SCAN-D4": 2.98, "B2GP-PLYP-D3(BJ)": 3.24, "CCSD(T)": 2.93}, {"member": "RuCl(CO)4", "ωB97M-V": 2.64, "PBE0-D3(BJ)": 2.76, "r²SCAN-D4": 2.89, "B2GP-PLYP-D3(BJ)": 3.04}], "agreement": {"margin": 0.05, "all methods": {"on_each_member's_sign": {"agree": 4, "disagree": 0}, "on_each_pair's_order": {"agree": 5, "disagree": 1}}, "PBE0-D3(BJ) against ωB97M-V": {"on_each_member's_sign": {"agree": 4, "disagree": 0}, "on_each_pair's_order": {"agree": 5, "disagree": 0, "too_close_to_tell": 1}, "mean_difference": 0.112, "mean_absolute_difference_as_percent_of_the_mean_size": 5.1, "mean_absolute_difference_in_changes_between_members_as_percent_of_their_mean_size": 14.5}, "r²SCAN-D4 against ωB97M-V": {"on_each_member's_sign": {"agree": 4, "disagree": 0}, "on_each_pair's_order": {"agree": 5, "disagree": 1}, "mean_difference": 0.272, "mean_absolute_difference_as_percent_of_the_mean_size": 12.3, "mean_absolute_difference_in_changes_between_members_as_percent_of_their_mean_size": 19.2}, "B2GP-PLYP-D3(BJ) against ωB97M-V": {"on_each_member's_sign": {"agree": 4, "disagree": 0}, "on_each_pair's_order": {"agree": 5, "disagree": 1}, "mean_difference": 0.378, "mean_absolute_difference_as_percent_of_the_mean_size": 17.0, "mean_absolute_difference_in_changes_between_members_as_percent_of_their_mean_size": 39.0}, "CCSD(T) against ωB97M-V": {"on_each_member's_sign": {"agree": 3, "disagree": 0}, "on_each_pair's_order": {"agree": 3, "disagree": 0}, "mean_difference": 0.267, "mean_absolute_difference_as_percent_of_the_mean_size": 12.8, "mean_absolute_difference_in_changes_between_members_as_percent_of_their_mean_size": 20.5}}}, {"quantity": "the peak of the total cross section for ionisation by electrons, in Å²", "methods_and_checks": ["The binary-encounter-Bethe (BEB) model, on PySCF's Hartree–Fock orbitals with its threshold moved to DFT's ionisation energy, or on G₀W₀'s levels from ωB97X-D3(BJ). Both have core potentials beyond Ne. On 1 measured peak cross section of a transition metal's compound, BEB on Hartree–Fock's levels is off by 0.30 Å² (2.0%), but that is too few to judge."], "members": [{"member": "RuCl", "BEB on Hartree–Fock's levels": 9.7, "BEB on G₀W₀'s levels": 11.1}, {"member": "RuCl(CO)", "note": "The doublet of RuCl(CO) lies too close to its quartet to be sure of its spin.", "BEB on Hartree–Fock's levels": 10.8, "BEB on G₀W₀'s levels": 12.5}, {"member": "RuCl(CO)3", "BEB on Hartree–Fock's levels": 15.4, "BEB on G₀W₀'s levels": 18.2}, {"member": "RuCl(CO)4", "BEB on Hartree–Fock's levels": 17.4, "BEB on G₀W₀'s levels": 20.8}], "agreement": {"BEB on G₀W₀'s levels against BEB on Hartree–Fock's levels": {"on_each_member's_sign": {"agree": 4, "disagree": 0}, "on_each_pair's_order": {"agree": 6, "disagree": 0}, "mean_difference": 2.33, "mean_absolute_difference_as_percent_of_the_mean_size": 17.4, "mean_absolute_difference_in_changes_between_members_as_percent_of_their_mean_size": 25.6}}}, {"quantity": "the mean static electronic polarisability, in Å³", "methods_and_checks": ["ωB97M-V without its VV10 term, in PySCF, with all electrons in x2c-TZVPPall and diffuse functions. The polarisability is the electronic part alone, from the dipole in small static fields. The check that follows covers only the members that are marked as within it. On 16 measured polarisabilities (of hydrides, halides, three metallocenes and OsO4), ωB97M-V is off by a mean of 0.31 Å³ (3.6%), which passes the limit of 6% that was set beforehand, as do its trends."], "members": [{"member": "RuCl", "ωB97M-V": 7.57}, {"member": "RuCl(CO)", "note": "The doublet of RuCl(CO) lies too close to its quartet to be sure of its spin.", "ωB97M-V": 10.3}, {"member": "RuCl(CO)3", "ωB97M-V": 14.4}, {"member": "RuCl(CO)4", "ωB97M-V": 16.5}]}]}